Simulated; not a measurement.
{"formula": "PdSnTe3", "space_group": "P2_1/m", "property": "orbital make-up of the electronic states", "method": {"name": "r²SCAN+rVV10, with Löwdin's projections of the states", "program": "our DFT code", "known_error": "In our tests on 61 crystals, our DFT code and VASP agreed within 0.05 eV on a centre and 1 point on a share nine times in ten, but another choice of orbitals often changes a share by 10 to 60% of itself, and typically moves a centre by 0.1 eV, or by 0.3 for an early metal's d and 0.7 for a metal's p."}, "notes": ["Our DFT code projects the states on free atoms' orbitals, made orthogonal by Löwdin's method, and our own script averages over energy, so counts and shares are approximate.", "A shell's centre is the mean energy of the middle 80% of its filled states, over all its element's atoms, and its marks are the means around their 10% and 90% points. Its count includes its share of the bonds, so a formally empty shell has one too.", "Energies are from the Fermi level, and states are counted down to −12 eV, or −17 for Sn 5s, Sn 5p, Te 5s and Te 5p. A shell may have gaps between its marks, so its centre is a mean and needn't be a level. Weight in a distant band can pull a mark far out, and the centre too.", "Densities of states are of both spins, and are converged to about 5%, except beside narrow peaks and in dips. Those at the Fermi level are averaged over about 0.1 eV, so beside a steep edge they take in its tail.", "The rest of the states lies in shells that aren't named, such as most elements' outer s, or in no orbital, as between the atoms. Most metals' empty p shells aren't projected on, so their neighbours' counts and shares take in part of that weight.", "These states are calculated without spin–orbit coupling, which would split Sn 5p and Te 5p."], "values": {"filled_shells": {"Pd 4d": {"electrons_per_atom": 9.1, "centre_eV": -3.99, "lower_mark_eV": -5.4, "upper_mark_eV": -2.4}, "Sn 5s": {"electrons_per_atom": 1.8, "centre_eV": -6.53, "lower_mark_eV": -10.1, "upper_mark_eV": -1.3}, "Sn 5p": {"electrons_per_atom": 2.1, "centre_eV": null, "lower_mark_eV": null, "upper_mark_eV": -1.3}, "Te 5s": {"electrons_per_atom": 1.8, "centre_eV": -11.6, "lower_mark_eV": -12.7, "upper_mark_eV": -7.0}, "Te 5p": {"electrons_per_atom": 4.2, "centre_eV": -3.17, "lower_mark_eV": -5.9, "upper_mark_eV": -1.0}}, "states_at_the_fermi_level_per_eV_per_atom": 0.36, "mean_states_per_eV_per_atom_in_ranges_from_the_fermi_level": {"−1.5 to 0 eV": 0.44, "−0.3 to 0 eV": 0.28, "0 to 0.3 eV": 0.52, "0 to 1.5 eV": 0.53}, "shares_at_the_fermi_level_percent": {"Te 5p": 62, "Pd 4d": 16, "Sn 5p": 10, "Sn 5s": 5, "Te 5s": 4, "the rest": 3}, "states_at_the_fermi_level_per_eV_per_atom_of_its_element": {"Pd 4d": 0.28, "Sn 5s": 0.095, "Sn 5p": 0.18, "Te 5s": 0.023, "Te 5p": 0.37}}, "structure": {"cell": {"a": 6.916, "b": 4.072, "c": 10.466, "beta": 99.26}, "sites": [["Pd", "2e", 0.2475, 0.25, 0.496], ["Sn", "2e", 0.3133, 0.25, 0.8708], ["Te", "2e", 0.5589, 0.25, 0.3657], ["Te", "2e", 0.7506, 0.25, 0.939], ["Te", "2e", 0.95, 0.25, 0.6347]], "relaxed_in": "r²SCAN+rVV10", "starting_structure": "a calculated one from the Alexandria database"}, "ground_state": {"method": "r²SCAN+rVV10", "program": "our DFT code", "energy_above_hull_meV_per_atom": 71, "magnetic_order": "none"}, "notes_on_the_results": {"notes": ["Part of Sn 5p lies far down, among the s bands, which pull its lower mark down to −11.4 eV, and can pull its centre too, which comes out at −4.08 eV, so neither is given as a value.", "Within 1.5 eV of the Fermi level the density of states, per eV and atom and averaged over about 0.1 eV, is highest (0.78) at +0.75 eV. It stays above half of that from +0.03 to +1.18 eV. Within 1.5 eV of the Fermi level it is lowest (0.000) at the upper end of that range."]}, "run_times": {"this_property": ["Our DFT code, r²SCAN+rVV10 single point with density of states (10 atoms, 180 k-points, 1,120-point k-mesh for the density of states): 82 s on 16 vCPUs (Intel Xeon)."]}}